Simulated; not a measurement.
{"material": "amorphous Hf₈₄Al₁₆ oxide", "family": "amorphous high-κ oxides", "design": {"base": "Hf", "second": "Al", "second_percent": 16, "third": null, "third_percent": 0, "fourth": null, "fourth_percent": 0, "nitrogen": 0}, "nominal_atomic_percent": {"Al": 5.48, "Hf": 28.77, "O": 65.75}, "method": "One cell of this glass, which learned potentials quenched from the melt and DFT then relaxed. One cell's values scatter about the glass's. Springs kept the hot anions from pairing. So fast a quench leaves more disorder than a real glass has, and the composition may really crystallise or unmix. VASP then calculated the cells in r²SCAN+rVV10 at one k-point, without spin. A cell counts as relaxed if no force is over 0.15 eV/Å. A learned potential proposes how the ions follow a strain or a field, and directions in which it slides are pinned. That can leave one cell's modulus a fifth too high. The moduli are Voigt's averages, an upper bound. Neighbours are counted within 1.32 times the cation's usual distance to its three nearest anions, and their means are over the cations. The mean bond length averages each kind of bond's median. The formation energy is from the elements' crystals and molecules, whose runs had their own cutoff and k-meshes, with no correction. The electrons' responses are plain r²SCAN's. The spectrum is of independent electrons on a finer mesh, with the empty bands raised by HSE06's shift. Tauc's line is fitted where α is 30,000 to 200,000 per cm, and no gap is given where it ends well below the cells' lowest transitions. The index is at 633 nm, from ε∞ in a finite field, with that spectrum's dispersion.", "check_against_measurements": {"summary": "Against measurements on dense films and bulk glasses of oxides and oxynitrides, this method's mean error, and its root-mean-square error in a change, were: density 1% low and 5% (45 cases); Young's modulus 18% low and 21% (29 cases); index 1% high and 3% (34 cases); dielectric constant κ 3% low and 37% (76 cases); Tauc gap 13% low and 23% (31 cases, and 1 with no value). Over amorphous materials of all sorts, they were 1% high and 2% for 50 bond lengths, and 1% high and 13% for 53 coordination numbers. No formation energy or thermal conductivity was compared.", "properties": {"density": {"bar": "met", "least_change_taken_as_resolved": "12%"}, "Young's modulus": {"bar": "missed, with an error in a change of 21% (23% among films), against a bar of 11% and 64% for predicting no change", "least_change_taken_as_resolved": "26%"}, "refractive index": {"bar": "missed, with an error in a change of 4.1% among films, against a bar of 3.5% and 19% for predicting no change", "least_change_taken_as_resolved": "7%"}, "dielectric constant κ": {"bar": "missed, with an error in a change of 37% (45% among films), against a bar of 15% and 90% for predicting no change", "least_change_taken_as_resolved": "57%"}, "Tauc gap": {"bar": "missed, with an error in a change of 23%, against a bar of 9% and 39% for predicting no change", "least_change_taken_as_resolved": "26%"}, "mean bond length": {"bar": "missed, with an error in a change of 2.7% among films, against a bar of 2% and 22% for predicting no change", "least_change_taken_as_resolved": "4%"}, "mean coordination number": {"bar": "missed, with an error in a change of 13% (15% among films), against a bar of 10% and 69% for predicting no change", "least_change_taken_as_resolved": "17%"}}}, "atoms_in_the_cell": {"Al": 6, "Hf": 29, "O": 67}, "density_g_per_cm3": 8.851, "youngs_modulus_gpa": 185.146, "mean_coordination": 6.371, "mean_bond_length_angstrom": 2.088, "formation_energy_ev_per_atom": -3.663, "static_dielectric_constant": 16.496, "refractive_index": 2.051, "tauc_gap_ev": 5.456, "bulk_modulus_gpa": 160.017, "shear_modulus_gpa": 70.82, "electronic_dielectric_constant": 4.092, "hse06_gap_between_levels_at_gamma_ev": 5.323, "failures": [], "structure_from_the_learned_potential": {"cubic_cell_side_angstrom": 10.647, "positions_angstrom": {"Al": [[10.236, 5.306, 10.573], [4.414, 4.179, 8.792], [0.494, 7.012, 2.341], [2.297, 2.142, 4.565], [4.847, 2.484, 6.702], [5.329, 4.905, 0.677]], "Hf": [[0.041, 0.628, 6.725], [6.033, 2.48, 3.24], [3.246, 4.31, 2.605], [10.076, 5.643, 7.421], [5.592, 0.806, 9.19], [1.834, 6.467, 5.078], [7.089, 4.439, 5.903], [0.597, 2.611, 1.476], [2.952, 9.532, 4.578], [2.302, 6.178, 10.112], [8.415, 9.072, 8.621], [3.447, 7.612, 2.094], [8.87, 2.837, 9.012], [4.631, 8.316, 9.111], [10.329, 3.984, 4.598], [7.969, 7.815, 1.409], [1.536, 8.637, 7.534], [7.625, 1.13, 5.913], [8.188, 4.695, 1.998], [0.342, 9.697, 0.633], [8.29, 0.977, 0.937], [3.464, 1.04, 1.981], [7.254, 5.843, 9.259], [6.018, 6.623, 3.617], [8.223, 7.748, 5.723], [2.54, 0.647, 9.46], [9.04, 9.922, 3.58], [1.778, 3.333, 7.356], [5.771, 9.755, 3.216]], "O": [[0.303, 6.264, 9.298], [6.566, 6.394, 5.558], [9.031, 5.506, 5.627], [1.345, 7.947, 0.863], [1.711, 10.24, 6.216], [7.597, 2.647, 1.873], [9.252, 10.03, 10.298], [2.728, 4.77, 8.318], [1.836, 7.921, 3.487], [6.756, 4.494, 3.665], [0.715, 2.326, 5.659], [0.832, 4.187, 0.283], [3.789, 4.899, 10.451], [9.79, 3.673, 2.643], [1.425, 3.323, 3.473], [5.994, 8.052, 1.945], [7.687, 9.877, 1.855], [4.173, 0.786, 0.017], [1.239, 1.581, 8.246], [0.951, 4.789, 6.107], [3.896, 2.458, 3.578], [5.093, 3.545, 1.757], [2.593, 2.773, 1.333], [4.655, 5.875, 2.215], [8.565, 7.124, 7.738], [9.48, 0.453, 5.163], [3.242, 5.279, 4.391], [6.379, 9.598, 9.307], [9.901, 8.561, 2.135], [5.496, 0.839, 2.155], [7.699, 9.496, 6.741], [3.187, 2.503, 6.082], [7.217, 8.644, 4.175], [3.879, 10.134, 8.434], [0.539, 7.145, 6.702], [10.234, 9.504, 7.702], [8.7, 4.502, 10.353], [6.869, 5.844, 0.769], [3.64, 9.652, 2.33], [7.302, 1.629, 9.88], [6.074, 2.599, 5.315], [2.129, 0.608, 3.674], [3.928, 7.582, 0.139], [6.041, 1.226, 7.287], [7.252, 0.622, 3.98], [1.595, 0.662, 0.746], [9.734, 8.491, 4.768], [8.039, 4.495, 7.848], [9.799, 2.074, 10.645], [2.158, 5.924, 1.717], [4.666, 10.439, 4.768], [8.136, 7.583, 10.082], [8.924, 1.379, 7.607], [10.504, 3.777, 8.198], [0.331, 5.889, 3.807], [4.494, 7.965, 3.923], [7.974, 6.508, 2.995], [2.816, 8.029, 5.992], [9.749, 6.17, 1.355], [5.351, 4.152, 7.146], [2.823, 7.464, 8.595], [5.754, 6.86, 8.505], [4.042, 2.36, 8.542], [5.973, 4.303, 9.703], [9.983, 0.594, 2.135], [1.422, 9.651, 9.459], [8.559, 3.005, 5.387]]}}, "structure_relaxed_by_dft": {"cubic_cell_side_angstrom": 10.634, "positions_angstrom": {"Al": [[10.204, 5.308, 10.563], [4.414, 4.186, 8.783], [0.502, 7.005, 2.348], [2.296, 2.134, 4.557], [4.839, 2.471, 6.698], [5.332, 4.888, 0.678]], "Hf": [[0.033, 0.627, 6.717], [6.032, 2.469, 3.246], [3.254, 4.307, 2.609], [10.067, 5.635, 7.408], [5.572, 0.792, 9.179], [1.845, 6.461, 5.084], [7.08, 4.436, 5.896], [0.598, 2.617, 1.47], [2.958, 9.519, 4.583], [2.27, 6.157, 10.122], [8.392, 9.06, 8.602], [3.455, 7.615, 2.082], [8.843, 2.837, 8.997], [4.601, 8.292, 9.077], [10.321, 3.974, 4.593], [7.972, 7.807, 1.415], [1.521, 8.631, 7.528], [7.606, 1.108, 5.913], [8.173, 4.689, 2.002], [0.339, 9.688, 0.625], [8.277, 0.981, 0.935], [3.471, 1.043, 1.974], [7.238, 5.835, 9.248], [5.992, 6.604, 3.615], [8.232, 7.725, 5.693], [2.525, 0.657, 9.458], [9.037, 9.917, 3.578], [1.776, 3.323, 7.348], [5.778, 9.748, 3.207]], "O": [[0.27, 6.267, 9.285], [6.561, 6.388, 5.551], [9.022, 5.505, 5.612], [1.345, 7.925, 0.856], [1.701, 10.227, 6.206], [7.589, 2.653, 1.868], [9.235, 10.01, 10.282], [2.715, 4.763, 8.316], [1.849, 7.915, 3.493], [6.744, 4.484, 3.664], [0.716, 2.321, 5.644], [0.838, 4.213, 0.272], [3.802, 4.921, 10.434], [9.782, 3.668, 2.639], [1.436, 3.324, 3.466], [5.997, 8.038, 1.957], [7.682, 9.867, 1.848], [4.164, 0.791, 0.019], [1.226, 1.571, 8.232], [0.958, 4.783, 6.1], [3.896, 2.448, 3.572], [5.083, 3.536, 1.762], [2.59, 2.78, 1.324], [4.651, 5.87, 2.2], [8.553, 7.126, 7.719], [9.467, 0.462, 5.152], [3.272, 5.277, 4.397], [6.354, 9.568, 9.279], [9.899, 8.546, 2.138], [5.506, 0.843, 2.137], [7.687, 9.498, 6.719], [3.185, 2.494, 6.069], [7.245, 8.661, 4.167], [3.855, 10.124, 8.432], [0.541, 7.134, 6.683], [10.213, 9.487, 7.691], [8.683, 4.494, 10.34], [6.865, 5.834, 0.776], [3.65, 9.648, 2.327], [7.294, 1.6, 9.863], [6.071, 2.59, 5.321], [2.128, 0.602, 3.671], [3.94, 7.591, 0.139], [6.019, 1.212, 7.283], [7.249, 0.633, 3.964], [1.592, 0.669, 0.748], [9.753, 8.493, 4.764], [8.032, 4.498, 7.836], [9.788, 2.085, 10.628], [2.16, 5.918, 1.727], [4.676, 10.441, 4.765], [8.115, 7.568, 10.07], [8.899, 1.375, 7.593], [10.487, 3.763, 8.175], [0.344, 5.884, 3.804], [4.494, 7.97, 3.92], [7.955, 6.508, 3.01], [2.829, 8.019, 6.001], [9.725, 6.167, 1.362], [5.352, 4.136, 7.147], [2.785, 7.451, 8.605], [5.718, 6.817, 8.494], [4.018, 2.357, 8.531], [5.98, 4.272, 9.702], [9.978, 0.596, 2.114], [1.402, 9.644, 9.453], [8.555, 3.009, 5.377]]}}, "run_times": ["melt and quench on the learned potential PET-MAD-S 1.6, 6 runs (97 to 102 atoms): 5,313 to 7,528 s each on 4 vCPUs (AMD EPYC).", "r²SCAN+rVV10 relaxation in VASP, 6 runs (97 to 102 atoms): 272 to 579 s each on 16 vCPUs (AMD EPYC, Intel Xeon).", "r²SCAN response to a field in VASP, 4 runs (97 to 102 atoms): 830 to 1,444 s each on 16 vCPUs (AMD EPYC, Intel Xeon).", "r²SCAN+rVV10 force constants in VASP, 4 runs (97 to 102 atoms): 599 to 1,129 s each on 16 vCPUs (AMD EPYC, Intel Xeon).", "r²SCAN+rVV10 elastic constants in VASP, 6 runs (97 to 102 atoms): 752 to 1,964 s each on 16 vCPUs (AMD EPYC, Intel Xeon).", "HSE06 levels in VASP, 4 runs (97 to 102 atoms): 169 to 266 s each on 16 vCPUs (AMD EPYC, Intel Xeon).", "r²SCAN optical spectrum in VASP, 4 runs (97 to 102 atoms): 499 to 697 s each on 16 vCPUs (Intel Xeon)."]}